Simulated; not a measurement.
{"formula": "Sr2Mg2Au", "space_group": "C2/c", "property": "relaxed structure and formation energy", "method": {"name": "r²SCAN", "program": "dft", "known_error": "On alloys and other crystals with few anions or none in our tests, it missed measured formation enthalpies by 0.05 eV per atom and volumes by 1.5% on average. Its competing phases and elements may have used any of our builds. Put on one zero, their energies agreed within 0.13 meV per atom in nine of ten, but about one magnetic run in fifty ended in another state."}, "notes": ["A learned potential took the relaxation's first steps, and DFT finished it. No distortion of lower symmetry was looked for, except any that an order of spins or orbitals brings, so the crystal may be unstable against one.", "The values with spin–orbit coupling rest on a further run, with no atom moved. All the others leave it out.", "The hull is built from a list of measured and predicted phases of these elements, in the same method. Most of those were relaxed by a learned potential and then loosely by DFT, which in a few left the potential's cell as it was.", "In our tests the cohesive energies of 22 transition metals missed by 0.4 eV per atom on average, and a compound carries its elements' errors in proportion.", "The states at the Fermi level are averaged over about 0.1 eV.", "The formation energy is relative to fcc Sr (ferromagnetic in r²SCAN, unlike the real metal; the moments lower that metal by about 8 meV per Sr atom), hcp Mg and fcc Au.", "Our list of phases has no other structure of this formula, so none was compared."], "structure": {"cell": {"a": 12.229, "b": 6.924, "c": 7.635, "beta": 107.56}, "sites": [["Sr", "8f", 0.1538, 0.0813, 0.1379], ["Mg", "8f", 0.0961, 0.3997, 0.4648], ["Au", "4e", 0, 0.7172, 0.25]], "relaxed_in": "r²SCAN", "before_relaxation": {"source": "a calculated one from the Alexandria database", "space_group": "C2/c", "cell": {"a": 12.314, "b": 6.955, "c": 7.615, "beta": 106.92}, "sites": [["Sr", "8f", 0.1527, 0.0834, 0.1379], ["Mg", "8f", 0.0991, 0.4006, 0.4665], ["Au", "4e", 0, 0.7201, 0.25]]}}, "values": {"formation_energy_eV_per_atom": -0.342, "energy_above_hull_meV_per_atom": 74, "cohesive_energy_eV_per_atom": 2.43, "band_gap_eV": 0.0, "states_at_fermi_level_per_eV_per_atom": 0.65, "unenhanced_sommerfeld_coefficient_mJ_per_K2_per_mol_of_atoms": 1.52, "density_g_per_cm3": 4.54, "volume_Å3_per_atom": 30.82, "magnetic_order": "none", "formation_energy_with_spin_orbit_eV_per_atom": -0.349, "band_gap_with_spin_orbit_eV": 0.0, "states_at_fermi_level_with_spin_orbit_per_eV_per_atom": 0.64, "dimensions_of_bonding": 3, "is_polar": false, "nearest_neighbours_Å": {"Mg–Au": 2.78, "Sr–Au": 3.3}, "neighbours": {"Sr": "2 Au at 3.30 and 3.41 Å, 6 Mg at 3.56 to 3.82 Å and 6 Sr at 3.88 to 4.29 Å [1 more Au at 4.17 Å]", "Mg": "2 Au at 2.78 and 2.88 Å, 2 Mg at 2.92 and 3.41 Å and 6 Sr at 3.56 to 3.82 Å", "Au": "4 Mg (2 at 2.78 and 2 at 2.88 Å) and 4 Sr (2 at 3.30 and 2 at 3.41 Å)"}, "lowest_mixture_of_other_formulas": [{"formula": "SrMgAu", "space_group": "Pnma", "share_of_atoms": 0.436, "formation_energy_eV_per_atom": -0.631, "structure_is_from": "OQMD"}, {"formula": "SrMg2", "space_group": "P6_3/mmc", "share_of_atoms": 0.382, "formation_energy_eV_per_atom": -0.111, "structure_is_from": "the Materials Project"}, {"formula": "Sr7Au3", "space_group": "P6_3mc", "share_of_atoms": 0.182, "formation_energy_eV_per_atom": -0.537, "structure_is_from": "the Materials Project"}], "energy_above_that_mixture_meV_per_atom": 74}, "notes_on_the_results": {"notes": ["No lower state came from starting with parallel or opposed spins."]}, "run_times": {"relaxation_and_ground_state": ["The learned potential PET-MAD, first guess at the structure, which DFT may not use (10 atoms): 11 s on 4 vCPUs (Intel Xeon).", "r²SCAN single point, 3 runs (10 atoms): from 18 s (120 k-points, light settings) to 45 s (30 k-points, spin-polarised) on 4 vCPUs (Intel Xeon), summing to 88 s.", "r²SCAN single point, 8 runs: from 6 s to 76 s (both of those: 10 atoms, 100 k-points, spin-polarised, light settings) on 16 vCPUs, summing to 4.6 min.", "r²SCAN relaxation (10 atoms, 135 k-points, 6 steps): 22 s on 16 vCPUs (Intel Xeon).", "r²SCAN single point with band energies (10 atoms, 144 k-points, bands at 216 k-points): 17 s on 16 vCPUs (Intel Xeon).", "r²SCAN single point with density of states (10 atoms, 75 k-points, 600-point k-mesh for the density of states): 12 s on 16 vCPUs (Intel Xeon).", "r²SCAN+SOC single point with density of states (10 atoms, 75 k-points, 600-point k-mesh for the density of states): 24 s on 16 vCPUs (AMD EPYC).", "Together these used 1.7 vCPU-hours."]}}